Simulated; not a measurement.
{"formula": "NaInUCl6", "space_group": "P-31c", "property": "effective masses", "method": {"name": "r²SCAN+U without spin–orbit coupling or phonons, as the bare bands' conductivity masses, averaged over each edge's carriers at 300 K", "program": "The DFT code and BoltzTraP2 26.3.1", "known_error": "We have no test on magnets or on bands as narrow as its electrons', whose masses depend strongly on the functional and the U, and whose real carriers often hop as small polarons."}, "notes": ["A carrier's mass is the harmonic mean over directions.", "The distance to the next band is the least at one k-point, among the states within 0.1 eV of the edge.", "A density-of-states mass is that of one band with both spins which would hold as many carriers.", "The moments are held in their order, which a real crystal may have lost at 300 K. Another order, even of nearly the same energy, can halve or double a heavy mass.", "These masses can depend strongly on the U, and with the same U two codes differed by a quarter in one of our tests. Real carriers in such a crystal may hop as small polarons, which are left out.", "In reality an actinide's 5f bands are much changed by spin–orbit coupling and by correlation, which are left out, so the figures for any edge that is made of them are only a rough guide.", "Coordinates of k are in the reciprocal axes of the conventional cell.", "The remaining notes are on the crystal's structure and ground state.", "The ground state's moments on uranium are the spins alone, without the orbital moments that spin–orbit coupling brings. The real moments on uranium, and their order, may be quite different, or they may vanish.", "In our tests on UO₂, CeO₂ and CeF₃, the gap in r²SCAN+U was about 1 to 3 eV too narrow (against the measured gaps in Chen and Kaltsoyannis, J. Phys. Chem. C 126, 11426, 2022; Lukens et al., Chemical Science, 2023; and Itoh et al., Journal of Luminescence, 2009).", "With spin–orbit coupling a gap in r²SCAN+U is usually too narrow, so it needn't be nearer the real one than the gap without.", "r²SCAN+U can choose the wrong magnetic order, or give one to a crystal that really has none."], "caution": "Some of these results are doubtful; see the notes after them.", "values": {"electron_mass_mₑ": 28, "electron_masses_by_direction_mₑ": {"in the ab plane": 27, "along c": 30}, "electron_density_of_states_mass_mₑ": 17, "effective_density_of_conduction_states_at_300_K_per_cm3": 1.7e+21, "conduction_bottom_at": "near k = (0.5, −0.22, 0.11)", "distance_to_the_next_conduction_band_of_its_spin_eV": 0.0, "distance_to_the_conduction_bottom_of_the_other_spin_eV": 0.93, "hole_mass_mₑ": 1.5, "hole_masses_by_direction_mₑ": {"in the ab plane": 1.2, "along c": 2.6}, "hole_density_of_states_mass_mₑ": 0.9, "effective_density_of_valence_states_at_300_K_per_cm3": 2.1e+19, "valence_top_at": "Γ", "distance_to_the_next_valence_band_of_its_spin_eV": 0.0, "distance_to_the_valence_top_of_the_other_spin_eV": 0.3}, "structure": {"cell": {"a": 7.091, "c": 13.426}, "sites": [["Na", "2c", "1/3", "2/3", 0.25], ["In", "2b", 0, 0, 0], ["U", "2d", "2/3", "1/3", 0.25], ["Cl", "12i", 0.0178, 0.3756, 0.6362]], "relaxed_in": "r²SCAN+U (U = 1 eV on uranium)", "starting_structure": "a calculated one from the Alexandria database"}, "ground_state": {"method": "r²SCAN+U", "program": "dft", "energy_above_hull_meV_per_atom": 58, "magnetic_order": "ferromagnetic", "kind_of_order_is_decided_in_this_method": false}, "notes_on_the_results": {"notes": ["HSE06 puts the conduction bottom at M, so the electrons' masses may differ from these.", "The gap of these bands, 1.50 eV, is well under HSE06's, 2.74, so their edges may be other states than the real ones, or have other shapes.", "The remaining notes are on the crystal's structure and ground state.", "The magnetic order is undecided, since the lowest states are too close to rank with confidence. The spins lie 7.1 Å or more apart and hardly couple, so they would be paramagnetic at all but the lowest temperatures.", "The gap depends on the order: in r²SCAN+U and on the same k-points, another state, with opposed spins and no net moment, has a gap that is 0.11 eV wider."]}, "run_times": {"this_property": ["r²SCAN+U single point with band energies, 6 runs (18 atoms, 75 k-points, spin-polarised): from 34 s (bands at 93 k-points) to 1.9 min (bands at 320 k-points) on 16 vCPUs, summing to 6.2 min.", "BoltzTraP2, band interpolation and Boltzmann transport (18 atoms, 9 bands, 108 irreducible k-points): 3 s on 4 vCPUs (AMD EPYC).", "Together these used 99 vCPU-minutes."]}}